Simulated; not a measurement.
{"formula": "Mg2GeO4", "space_group": "Imma", "property": "band gap under pressure", "method": {"name": "r²SCAN, from cells of slightly less and more volume with the shape and atoms relaxed, at 0 K", "program": "dft", "known_error": "In our tests of r²SCAN on nine mostly stiff crystals without moments, the gap's dE/d ln V was on average 1.0 eV from the measured one and its dE/dP 7 meV per GPa, though a soft crystal's error per GPa can be many times that."}, "notes": ["The remaining notes are on the crystal's structure and ground state.", "The gap in r²SCAN is typically 20 to 30% too narrow, by our tests."], "values": {"gap_slope_with_pressure_meV_per_GPa": 42.1, "gap_slope_with_log_volume_eV": -6.88, "least_direct_gap_slope_with_log_volume_eV": -7.09, "hydrostatic_bulk_modulus_GPa": 163}, "measured": ["Measured on Mg2GeO4 (olivine, Pnma): bulk modulus 120 GPa (single crystal, 298 K, adiabatic).", "Measured on Mg2GeO4 (phase not stated): bulk modulus 179 GPa."], "structure": {"cell": {"a": 5.891, "b": 5.871, "c": 8.355}, "sites": [["Mg", "4c", 0.25, 0.25, 0.25], ["Mg", "4e", 0, 0.25, 0.6396], ["Ge", "4a", 0, 0, 0], ["O", "8h", 0, 0.0141, 0.2208], ["O", "8i", 0.2221, 0.25, 0.0007]], "relaxed_in": "r²SCAN", "starting_structure": "a guess, made by putting other elements into another crystal's structure, and relaxing or resizing it with learned potentials"}, "ground_state": {"method": "r²SCAN", "program": "dft", "energy_above_hull_meV_per_atom": 52, "band_gap_eV": 3.8, "magnetic_order": "none"}, "notes_on_the_results": {"notes": ["With 2% less and more volume (steps of 0.02 in ln V), and the shape and atoms relaxed, the pressure changes by +3.41 and −3.12 GPa, which is a bulk modulus of 163 GPa. Each 1% of volume changes a by 0.39%, b by 0.32% and c by 0.29%.", "The r²SCAN gap changes by +139 meV when squeezed and by −136 meV when stretched, so dE/d ln V is −6.88 eV and dE/dP is 42.1 meV per GPa.", "The least direct gap changes by +144 meV when squeezed and by −140 meV when stretched, so its dE/d ln V is −7.09 eV and its dE/dP is 43.4 meV per GPa.", "The remaining notes are on the crystal's structure and ground state.", "The crystal lies 52 meV per atom above another structure of this formula, a measured one (COD 9010486) in space group Fd-3m."]}, "run_times": {"this_property": ["r²SCAN relaxation in a fixed cell, 6 runs (14 atoms, 300 k-points): from 7 s (1 step) to 15 s (4 steps) on 16 vCPUs (AMD EPYC), summing to 67 s.", "r²SCAN single point with band energies, 3 runs (14 atoms, bands at 57 k-points): from 11 s (72 k-points) to 12 s (4×4×4 k-mesh) on 4 vCPUs (AMD EPYC), summing to 34 s.", "Together these used 20 vCPU-minutes."]}}